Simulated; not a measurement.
{"formula": "KMgInAs2", "space_group": "C2/m", "property": "relaxed structure and formation energy", "method": {"name": "r²SCAN+rVV10", "program": "dft"}, "notes": ["A learned potential took the relaxation's first steps, and DFT finished it. No distortion of lower symmetry was looked for, except any that an order of spins or orbitals brings, so the crystal may be unstable against one.", "The hull is built from a list of measured and predicted phases of these elements, in the same method. Most of those were relaxed by a learned potential and then loosely by DFT, which in a few left the potential's cell as it was.", "A label such as As1 counts that element's sites, in the structure's order.", "The formation energy is relative to bcc K, hcp Mg, fcc In and grey As."], "caution": "Some of these results are doubtful; see the notes after them.", "values": {"formation_energy_eV_per_atom": -0.619, "energy_above_hull_meV_per_atom": 72, "cohesive_energy_eV_per_atom": 2.92, "band_gap_eV": 0.98, "gap_is_direct": true, "least_direct_gap_eV": 0.98, "density_g_per_cm3": 3.72, "volume_Å3_per_atom": 29.28, "magnetic_order": "none", "dimensions_of_bonding": 3, "is_polar": false, "nearest_neighbours_Å": {"Mg–As": 2.62, "In–As": 2.64, "K–As": 3.28}, "neighbours": {"K": "6 As at 3.28 to 3.91 Å and 3 Mg (2 at 3.90 and 1 at 3.93 Å) [distorted KAs₆ trigonal prism; 1 more As at 4.63 Å]", "Mg": "4 As (2 at 2.62, 1 at 2.64 and 1 at 2.65 Å) and 2 In at 3.16 Å [MgAs₄ tetrahedron, angles 102 to 115°]", "In": "4 As (1 at 2.64, 2 at 2.66 and 1 at 2.87 Å) and 2 Mg at 3.16 Å [InAs₄, with angles of 93, 104, 111 and 120°]", "As1": "1 Mg at 2.65 Å, 2 In at 2.66 Å and 4 K (1 at 3.28, 2 at 3.77 and 1 at 3.91 Å)", "As2": "3 Mg (2 at 2.62 and 1 at 2.64 Å), 2 In at 2.64 and 2.87 Å and 2 K at 3.46 Å"}, "shortest_distances_of_other_pairs_Å": {"Mg–Mg": 3.32, "In–In": 3.8}, "lowest_mixture_of_other_formulas": [{"formula": "KMgAs", "space_group": "P4/nmm", "share_of_atoms": 0.6, "formation_energy_eV_per_atom": -0.853, "structure_is_from": "the Materials Project"}, {"formula": "InAs", "space_group": "F-43m", "share_of_atoms": 0.4, "formation_energy_eV_per_atom": -0.36, "structure_is_from": "the Materials Project"}], "energy_above_that_mixture_meV_per_atom": 36}, "structure": {"cell": {"a": 13.924, "b": 4.378, "c": 9.708, "beta": 98.33}, "sites": [["K", "4i", 0.1514, 0, 0.1618], ["Mg", "4i", 0.1816, 0, 0.5705], ["In", "4i", 0.4471, 0, 0.3085], ["As", "4i", 0.1271, 0, 0.8209], ["As", "4i", 0.3712, 0, 0.5683]], "relaxed_in": "r²SCAN+rVV10", "before_relaxation": {"source": "a calculated one from the Alexandria database", "space_group": "C2/m", "cell": {"a": 14.182, "b": 4.437, "c": 9.829, "beta": 98.43}, "sites": [["K", "4i", 0.1519, 0, 0.1627], ["Mg", "4i", 0.1816, 0, 0.5712], ["In", "4i", 0.4472, 0, 0.3092], ["As", "4i", 0.1273, 0, 0.8206], ["As", "4i", 0.3709, 0, 0.568]]}}, "notes_on_the_results": {"notes": ["Through its 4 As, Mg shares edges with 2 Mg and 2 In, and corners with 2 Mg (Mg–As–Mg 113°) and 4 In. Through its 4 As, In shares edges with 2 Mg and 1 In, and corners with 4 Mg and 2 In (In–As–In 111°). That count leaves out K.", "The crystal lies 72 meV per atom above another structure of this formula, one from our own calculations in space group P2/m. That structure has a formation energy of −0.691 eV per atom and 27.0 Å³ per atom, and is listed with 10 atoms in its primitive cell. On its own mesh of k-points, that structure's gap is 0.9 eV in r²SCAN+rVV10 (a full calculation, which looks between those k-points, may find it up to 1 eV narrower, or closed).", "No moments survive from a start with parallel spins.", "The band gap is direct, at Γ. The valence bands are as high at a point near k = (0, 0.08, 0), to within 0.01 eV. Here k is in the reciprocal axes of the conventional cell.", "At its size, the gap in r²SCAN+rVV10 is typically 20 to 40% too narrow, by our tests, and can be under half the real one."], "on_the_method": {"known_error": "On compounds with a large volume per atom in our tests, it missed measured formation enthalpies by 0.06 eV per atom and volumes by 1.7% on average. Its competing phases and elements may have used any of our builds. Put on one zero, their energies agreed within 0.13 meV per atom in nine of ten, but about one magnetic run in fifty ended in another state."}}, "run_times": {"relaxation_and_ground_state": ["The learned potential PET-MAD, first guess at the structure, which DFT may not use (10 atoms): 10 s on 4 vCPUs (AMD EPYC).", "r²SCAN+rVV10 single point (10 atoms, 36 k-points, spin-polarised): 17 s on 4 vCPUs (Intel Xeon).", "r²SCAN+rVV10 single point (10 atoms, 144 k-points): 13 s on 16 vCPUs (Intel Xeon).", "r²SCAN+rVV10 relaxation (10 atoms, 60 k-points, 5 steps): 14 s on 16 vCPUs (Intel Xeon).", "r²SCAN+rVV10 single point with band energies, 3 runs (10 atoms, 96 k-points): from 9 s (bands at 30 k-points) to 21 s (bands at 141 k-points) on 16 vCPUs, summing to 41 s.", "Together these used 20 vCPU-minutes."]}}